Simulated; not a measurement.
{"formula": "AgCd2AlSe4", "space_group": "I-42m", "property": "dielectric response", "method": {"name": "r²SCAN perturbation theory for the field, and r²SCAN+rVV10 finite displacements for the vibrations, at 0 K", "program": "dft", "known_error": "In our tests against measurements, in r²SCAN, electronic permittivities over 5, in transition metals' compounds, were typically 16% too high (12 crystals), and static ones under 20 in those compounds were 13% off (10, mostly measured at room temperature)."}, "notes": ["In our tests on crystals that have gaps under 1.5 eV and no Pb or Bi, the electronic permittivity was up to 40% off.", "The indices and the reflectance, at normal incidence, hold well below the gap and above the vibrations, and the polarisability is by Clausius and Mossotti's relation. A single permittivity is a mean over directions, and the single index and the reflectance follow from the mean electronic permittivity. The principal indices are listed lowest first, and the birefringence is their spread.", "Tensors have x along a and y in the plane of a and b, and a Born tensor is that of the atom at its site's listed position, with a row for each direction of the field.", "The listed frequencies are harmonic, at Γ and transverse, with each degenerate set given once. Stability away from Γ wasn't calculated.", "The static permittivity is for a cell that keeps its shape, so it leaves out any part from a piezoelectric strain.", "The remaining notes are on the crystal's structure and ground state.", "r²SCAN+rVV10 puts Cu's and Ag's filled d levels too high, so such a compound's gap is typically 0.6 to 1.1 eV too narrow, and can close."], "values": {"static_permittivity": 9.29, "electronic_permittivity": 6.3, "ionic_permittivity": 3.0, "refractive_index": 2.51, "principal_refractive_indices": [2.489, 2.519, 2.519], "birefringence": 0.03, "reflectance_below_the_gap": 0.185, "electronic_polarisability_Å3_per_formula_unit": 32.1, "static_permittivity_tensor": [[9.43, 0, 0], [0, 9.43, 0], [0, 0, 9.02]], "electronic_permittivity_tensor": [[6.35, 0, 0], [0, 6.35, 0], [0, 0, 6.2]], "born_charges_e": [{"site": "Ag", "mean": 1.16, "tensor": [[1.27, 0, 0], [0, 1.27, 0], [0, 0, 0.95]]}, {"site": "Cd", "mean": 2.26, "tensor": [[2.25, 0.03, 0], [-0.03, 2.25, 0], [0, 0, 2.29]]}, {"site": "Al", "mean": 2.48, "tensor": [[2.46, 0, 0], [0, 2.46, 0], [0, 0, 2.51]]}, {"site": "Se", "mean": -2.04, "tensor": [[-2.06, 0, 0.42], [0, -2.06, 0.42], [0.39, 0.39, -2.01]]}], "infrared_active_frequencies_cm-1": [30, 54, 76, 129, 155, 159, 175, 187, 343, 353], "permittivity_that_each_adds": [0.06, 0.01, 0.22, 0.77, 0.4, 0.3, 0.05, 0.54, 0.22, 0.41], "other_optical_frequencies_cm-1": [50, 157, 168, 202, 205], "highest_polar_longitudinal_frequency_cm-1": 372}, "structure": {"cell": {"a": 6.05, "c": 11.49}, "sites": [["Ag", "2a", 0, 0, 0], ["Cd", "4d", 0, 0.5, 0.25], ["Al", "2b", 0, 0, 0.5], ["Se", "8i", 0.2317, 0.2317, 0.3837]], "relaxed_in": "r²SCAN+rVV10", "starting_structure": "a calculated one, made by putting other elements into a structure from the Materials Project or the Crystallography Open Database and relaxing it with the learned potential PET-OMat"}, "ground_state": {"method": "r²SCAN+rVV10", "program": "dft", "energy_above_hull_meV_per_atom": 0, "magnetic_order": "none"}, "notes_on_the_results": {"notes": ["Of the 3.00 that the ions add to the mean permittivity, 0.77 comes from the vibration at 129 cm⁻¹ (kinetic energy 39% Ag, 37% Se and 20% Cd), 0.54 from that at 187 cm⁻¹ (72% Se and 26% Cd) and 0.41 from that at 353 cm⁻¹ (83% Al and 17% Se). The lowest vibration that adds 0.1 or more is at 76 cm⁻¹ (61% Cd and 32% Se), and adds 0.22. The polar vibrations' mean frequency, weighted by what each adds and taken over inverse squares, is 147 cm⁻¹. That leaves out those under 76 cm⁻¹, which together add only 0.08.", "The lowest optical vibration's kinetic energy is 40% Ag, 30% Se and 30% Cd, and the highest one's 83% Al and 17% Se."]}, "run_times": {"this_property": ["r²SCAN+rVV10 finite-difference Γ-point phonons with their ground state (8 atoms, 5×5×5 k-mesh): 3.6 min on 16 vCPUs (AMD EPYC).", "r²SCAN DFPT permittivity and Born charges with their ground state (8 atoms, 5×5×5 k-mesh, 10×10×10 k-mesh for the field's response in a reduced basis): 74 s on one H100 GPU.", "Together these used 57 vCPU-minutes and 74 s of an H100."]}}